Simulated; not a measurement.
{"formula": "BaV12S16", "space_group": "Cm", "property": "Bader charges", "method": {"name": "r²SCAN, with Bader's analysis of the density", "program": "our DFT code", "known_error": "In our tests on over 100 crystals, our DFT code's and VASP's mean charges of an element differed by 0.01 e in the median, and by about 0.3 e at most, in perchlorates, where our DFT code's match a calculation with all the electrons."}, "notes": ["Sites are numbered by element in the order of the structure's list, and are given only where an element's atoms differ by 0.05 e or more.", "A Bader charge is not an oxidation state: in a salt it's usually smaller, and in an alloy it also counts how the atoms share the space.", "Our own script averages the atoms' charges, and gives any maximum of the density on a bond between two like atoms of a non-metal or metalloid to those atoms.", "The remaining notes are on the crystal's structure and ground state.", "r²SCAN can choose the wrong magnetic order, or give one to a crystal that really has none."], "caution": "The crystal's structure or ground state is in some doubt; see the notes after the results.", "values": {"mean_charges_e": {"Ba": 1.61, "V": 1.41, "S": -1.16}, "charges_of_unlike_sites_e": {"S1": -1.17, "S2": -1.18, "S3": -1.1, "S4": -1.22, "S5": -1.09, "S6": -1.1, "S7": -1.18, "S8": -1.22, "S9": -1.21, "S10": -1.15, "S11": -1.15, "S12": -1.14}, "mean_basin_volumes_Å3": {"Ba": 29.0, "V": 9.8, "S": 23.0}}, "structure": {"cell": {"a": 18.574, "b": 6.929, "c": 9.349, "beta": 119.55}, "sites": [["Ba", "2a", 0.0006, 0, 0.0023], ["V", "2a", 0.0643, 0, 0.4818], ["V", "2a", 0.1804, 0, 0.8755], ["V", "2a", 0.2579, 0, 0.6469], ["V", "2a", 0.5635, 0, 0.4784], ["V", "2a", 0.6766, 0, 0.8737], ["V", "2a", 0.7554, 0, 0.6407], ["V", "4b", 0.2457, 0.2534, 0.3611], ["V", "4b", 0.3182, 0.2468, 0.1246], ["V", "4b", 0.4359, 0.2494, 0.5146], ["S", "2a", 0.0244, 0, 0.6901], ["S", "2a", 0.1568, 0, 0.359], ["S", "2a", 0.3233, 0, 0.9529], ["S", "2a", 0.3338, 0, 0.3331], ["S", "2a", 0.524, 0, 0.6884], ["S", "2a", 0.6547, 0, 0.3542], ["S", "2a", 0.82, 0, 0.9514], ["S", "2a", 0.8342, 0, 0.3314], ["S", "4b", 0.1658, 0.2496, 0.6671], ["S", "4b", 0.1738, 0.2492, 0.0478], ["S", "4b", 0.3482, 0.251, 0.6509], ["S", "4b", 0.4754, 0.2505, 0.302]], "relaxed_in": "r²SCAN", "starting_structure": "a calculated one from the Materials Project"}, "ground_state": {"method": "r²SCAN", "program": "our DFT code", "energy_above_hull_meV_per_atom": 7, "magnetic_order": "ferrimagnetic"}, "notes_on_the_results": {"notes": ["The remaining notes are on the crystal's structure and ground state.", "Its opposed V moments are equal, as in an antiferromagnet, and it counts as ferrimagnetic only because no symmetry relates their sites.", "In its magnetic order, a distortion strains the crystal by up to 0.5% and shifts atoms by up to 0.03 Å, which is averaged out in the structure that is given.", "Without a U, the gap in r²SCAN of a compound with moments on an open d shell can be several times too narrow."]}, "run_times": {"this_property": ["Our DFT code, r²SCAN single point with Bader charges (29 atoms, 80 k-points, spin-polarised): 6.6 min on 16 vCPUs (Intel Xeon)."]}}